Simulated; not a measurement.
{"material": "amorphous C₅₆Si₄₄ at 2.484 g/cm³", "family": "covalent amorphous films", "design": {"base": "C", "second": "Si", "second_percent": 44, "third": null, "third_percent": 0, "fourth": null, "fourth_percent": 0, "packing": 94}, "nominal_atomic_percent": {"C": 56.0, "Si": 44.0}, "method": "One cell of this glass, which learned potentials quenched from the melt and DFT then relaxed. One cell's values scatter about the glass's. Springs hindered gas molecules from forming while it was hot, and where there is Si they also hinder any O from bonding to C or H. The density is an input. So fast a quench leaves far more dangling bonds than a real film has, and the composition may really crystallise or unmix. VASP then calculated the cells in r²SCAN+rVV10 at one k-point, without spin. A cell counts as relaxed if no force is over 0.15 eV/Å. A learned potential proposes how the ions follow a strain or a field, and directions in which it slides are pinned. That can leave one cell's modulus a fifth too high. The moduli are Voigt's averages, an upper bound. Neighbours are counted within 0.4 Å of the sum of their covalent radii but not across four-membered rings, and their means are over the atoms other than hydrogen. The mean bond length averages each kind of bond's median, and leaves out bonds to hydrogen. The formation energy is from the elements' crystals and molecules, whose runs had their own cutoff and k-meshes, with no correction. The electrons' responses are plain r²SCAN's. The spectrum is of independent electrons on a finer mesh, with the empty bands raised by HSE06's shift. The index is at 633 nm, from ε∞ in a finite field, with that spectrum's dispersion. A defect's absorption can pull a cell's index below √ε∞.", "check_against_measurements": {"summary": "Against measurements on deposited films, at their measured densities, this method's mean error, and its root-mean-square error in a change, were: Young's modulus 15% high and 31% (9 cases, and 4 with no value); index 31% high and 76% (10 cases, and 7 with no value); dielectric constant κ 4% low and 23% (13 cases, and 1 with no value). Over amorphous materials of all sorts, they were 1% high and 2% for 50 bond lengths, and 1% high and 13% for 53 coordination numbers. The index did no better than predicting no change. No formation energy or thermal conductivity was compared.", "properties": {"Young's modulus": {"bar": "missed, with an error in a change of 31%, against a bar of 22% and 143% for predicting no change", "least_change_taken_as_resolved": "37%"}, "dielectric constant κ": {"bar": "missed, with an error in a change of 23%, against a bar of 15% and 40% for predicting no change", "least_change_taken_as_resolved": "27%"}, "mean bond length": {"bar": "missed, with an error in a change of 2.7% among films, against a bar of 2% and 22% for predicting no change", "least_change_taken_as_resolved": "4%"}, "mean coordination number": {"bar": "missed, with an error in a change of 13% (15% among films), against a bar of 10% and 69% for predicting no change", "least_change_taken_as_resolved": "17%"}}, "failed": {"refractive index": "an error in a change of 76%, against a bar of 3.5% and 18% for predicting no change"}}, "atoms_in_the_cell": {"C": 56, "Si": 44}, "density_g_per_cm3": 2.484, "youngs_modulus_gpa": 232.617, "mean_coordination": 3.76, "mean_bond_length_angstrom": 1.897, "formation_energy_ev_per_atom": 0.359, "pressure_gpa": -11.676, "bulk_modulus_gpa": 113.574, "shear_modulus_gpa": 100.384, "failures": [], "structure_from_the_learned_potential": {"cubic_cell_side_angstrom": 10.846, "positions_angstrom": {"C": [[9.784, 6.61, 10.48], [1.889, 0.717, 7.905], [8.914, 0.322, 4.235], [4.139, 3.5, 1.496], [5.377, 3.074, 4.363], [4.083, 8.43, 10.225], [5.765, 10.353, 8.341], [2.337, 10.731, 2.394], [6.052, 10.524, 5.216], [0.769, 4.604, 1.119], [10.806, 4.555, 4.803], [5.294, 5.242, 6.908], [0.955, 7.678, 4.686], [3.956, 8.06, 5.866], [6.7, 9.078, 2.443], [1.642, 5.61, 1.448], [10.309, 6.631, 7.188], [10.557, 3.107, 7.414], [3.704, 1.378, 6.271], [3.702, 3.124, 9.061], [3.848, 0.856, 10.547], [8.506, 8.115, 4.847], [2.205, 10.495, 5.708], [9.101, 3.461, 10.227], [10.064, 9.794, 6.774], [0.998, 2.158, 10.301], [2.64, 2.536, 3.306], [2.865, 0.352, 6.83], [8.138, 3.867, 3.376], [10.057, 8.984, 2.133], [6.121, 2.496, 7.153], [7.347, 3.275, 2.055], [4.58, 7.598, 9.403], [7.793, 8.901, 10.129], [6.56, 2.439, 10.027], [8.412, 0.391, 0.854], [2.264, 9.402, 2.283], [8.5, 0.798, 7.829], [1.424, 7.122, 1.343], [8.517, 10.191, 7.116], [6.528, 7.888, 7.18], [7.626, 6.743, 1.745], [7.308, 3.562, 7.212], [3.1, 2.725, 6.273], [7.0, 5.813, 9.501], [6.807, 4.826, 6.407], [10.781, 9.014, 9.63], [9.628, 0.684, 8.894], [6.069, 6.334, 4.312], [10.763, 1.857, 2.545], [9.232, 1.686, 5.053], [3.128, 5.304, 4.319], [2.951, 2.634, 1.924], [1.21, 0.646, 5.221], [4.312, 6.904, 1.926], [5.271, 0.888, 2.344]], "Si": [[5.596, 2.699, 2.544], [7.932, 2.293, 0.492], [1.332, 5.731, 4.615], [2.423, 8.731, 5.366], [9.198, 10.217, 10.225], [7.28, 9.192, 8.292], [5.497, 1.556, 5.616], [10.548, 4.858, 6.596], [10.264, 7.333, 8.859], [10.348, 2.411, 9.32], [0.85, 8.283, 2.847], [5.263, 9.232, 6.577], [8.409, 8.181, 2.838], [6.861, 9.978, 0.684], [4.724, 2.696, 10.473], [9.904, 4.877, 0.361], [1.291, 2.127, 6.695], [6.629, 1.242, 8.437], [1.443, 1.182, 3.473], [2.532, 1.714, 9.428], [3.114, 8.025, 1.217], [4.93, 10.266, 10.043], [4.471, 6.32, 5.353], [7.88, 9.975, 5.306], [7.899, 7.01, 10.62], [5.89, 10.444, 3.354], [10.782, 8.006, 0.457], [6.673, 4.46, 4.567], [4.451, 3.538, 7.508], [8.841, 2.357, 6.754], [3.515, 3.484, 4.591], [5.974, 7.2, 2.578], [7.499, 4.045, 9.243], [3.464, 5.325, 2.127], [3.641, 0.858, 1.511], [10.348, 0.209, 5.422], [5.778, 6.526, 8.318], [7.232, 6.892, 5.723], [10.194, 8.004, 5.849], [1.082, 2.741, 1.147], [9.545, 0.235, 2.38], [9.829, 3.087, 3.911], [8.22, 5.001, 1.933], [0.252, 10.419, 8.31]]}}, "structure_relaxed_by_dft": {"cubic_cell_side_angstrom": 10.846, "positions_angstrom": {"C": [[9.786, 6.61, 10.481], [1.862, 0.693, 7.931], [8.925, 0.302, 4.233], [4.164, 3.521, 1.492], [5.371, 3.051, 4.363], [4.082, 8.454, 10.215], [5.756, 10.364, 8.329], [2.342, 10.744, 2.396], [6.039, 10.516, 5.219], [0.764, 4.594, 1.117], [10.837, 4.545, 4.819], [5.303, 5.255, 6.904], [0.958, 7.686, 4.682], [3.968, 8.064, 5.849], [6.696, 9.066, 2.463], [1.636, 5.6, 1.456], [10.331, 6.619, 7.192], [10.554, 3.087, 7.409], [3.696, 1.408, 6.314], [3.724, 3.085, 9.033], [3.844, 0.873, 10.536], [8.507, 8.109, 4.851], [2.244, 10.521, 5.67], [9.1, 3.452, 10.223], [10.067, 9.781, 6.784], [1.011, 2.145, 10.29], [2.667, 2.54, 3.287], [2.799, 0.399, 6.84], [8.153, 3.859, 3.386], [10.06, 8.995, 2.14], [6.128, 2.505, 7.149], [7.341, 3.289, 2.04], [4.559, 7.625, 9.369], [7.774, 8.9, 10.137], [6.55, 2.443, 10.027], [8.405, 0.385, 0.856], [2.282, 9.412, 2.254], [8.483, 0.792, 7.841], [1.416, 7.117, 1.348], [8.511, 10.194, 7.123], [6.537, 7.885, 7.193], [7.631, 6.735, 1.744], [7.329, 3.579, 7.232], [3.081, 2.772, 6.286], [6.992, 5.804, 9.515], [6.833, 4.835, 6.4], [10.774, 9.01, 9.621], [9.624, 0.683, 8.905], [6.066, 6.325, 4.307], [10.756, 1.863, 2.539], [9.237, 1.685, 5.062], [3.132, 5.309, 4.298], [2.964, 2.667, 1.93], [1.205, 0.706, 5.229], [4.329, 6.899, 1.909], [5.285, 0.864, 2.323]], "Si": [[5.604, 2.687, 2.543], [7.935, 2.282, 0.486], [1.327, 5.759, 4.526], [2.421, 8.74, 5.382], [9.183, 10.208, 10.218], [7.282, 9.199, 8.29], [5.501, 1.551, 5.634], [10.498, 4.842, 6.605], [10.293, 7.322, 8.868], [10.34, 2.404, 9.304], [0.868, 8.287, 2.839], [5.284, 9.217, 6.562], [8.407, 8.174, 2.849], [6.856, 9.958, 0.703], [4.729, 2.704, 10.497], [9.894, 4.869, 0.364], [1.283, 2.145, 6.684], [6.621, 1.25, 8.443], [1.423, 1.18, 3.461], [2.536, 1.693, 9.426], [3.12, 8.011, 1.217], [4.94, 10.277, 10.029], [4.479, 6.319, 5.354], [7.883, 9.967, 5.313], [7.895, 7.012, 10.628], [5.88, 10.427, 3.37], [10.774, 8.007, 0.458], [6.666, 4.456, 4.564], [4.492, 3.555, 7.484], [8.818, 2.354, 6.755], [3.535, 3.507, 4.607], [5.982, 7.201, 2.579], [7.491, 4.032, 9.25], [3.468, 5.335, 2.155], [3.653, 0.84, 1.506], [10.336, 0.219, 5.447], [5.789, 6.522, 8.319], [7.252, 6.871, 5.73], [10.192, 8.008, 5.858], [1.05, 2.735, 1.147], [9.54, 0.212, 2.386], [9.836, 3.069, 3.904], [8.201, 4.99, 1.928], [0.23, 10.418, 8.307]]}}, "run_times": ["melt and quenches on learned NEPs in LAMMPS, and an anneal on PET-MAD-S 1.6, 6 runs (100 atoms): 2,305 to 5,041 s each on 4 vCPUs (AMD EPYC, Intel Xeon).", "r²SCAN+rVV10 relaxation in VASP, 6 runs (100 atoms): 484 to 1,353 s each on 16 vCPUs (AMD EPYC).", "r²SCAN response to a field in VASP, with no result, 2 runs: 66 to 96 s each on 16 vCPUs (AMD EPYC).", "r²SCAN+rVV10 elastic constants in VASP, 6 runs (100 atoms): 553 to 1,432 s each on 16 vCPUs (AMD EPYC, Intel Xeon).", "HSE06 levels in VASP, 4 runs (100 atoms): 92 to 742 s each on 16 vCPUs (AMD EPYC).", "r²SCAN optical spectrum in VASP, 4 runs (100 atoms): 479 to 765 s each on 16 vCPUs (AMD EPYC).", "r²SCAN response to a field in VASP, 2 runs (100 atoms): 2,164 to 2,662 s each on 16 vCPUs (AMD EPYC).", "r²SCAN+rVV10 force constants in VASP, 2 runs (100 atoms): 475 to 682 s each on 16 vCPUs (AMD EPYC, Intel Xeon)."]}